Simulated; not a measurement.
{"formula": "Ba4In2Te2Se5", "space_group": "P4/mbm", "property": "doping limits", "method": {"name": "r²SCAN+rVV10 supercells of the charged native defects, at one k-point, corrected for their size, and set against HSE06's band edges", "program": "VASP 6.6.1, with our DFT code for the band edges and the permittivity, and pydefect 0.10.1 for the correction", "known_error": "Where two crystals' limits differed by 0.75 eV or more, the one with the lower value had reached the higher measured carrier density in 26 of 26 p-type pairs, mostly against three oxides, and 36 of 47 n-type ones, and in wide gaps the limits can be too hopeful by 0.7 eV or more."}, "notes": ["The limits are from vacancies of Ba, In, Te and Se; interstitial Ba, In, Te and Se; the antisites Se on Ba, Se on In, Te on Ba, Te on In, Ba on Se, Ba on Te, In on Se, In on Te, In on Ba and Ba on In. Net charges are in brackets, with any spin. With its electrons paired, each is taken at its usual charges, or, if it has none, at growing charges of both signs, up to one that is too great for it, and beyond 4 only as far as its ions' full charges lead. Unpaired electrons are tried where one of those states has a level for them. A listed state needn't be the defect's stable one anywhere in the gap, and at a high charge may include carriers that the host traps beside it. The supercell has 52 atoms, and its images lie 12.2 Å apart. There, at one mean-value k-point, away from Γ, VASP relaxed 154 defect structures with PBEsol, and then, with r²SCAN+rVV10, each defect's best at each charge that it held. A relaxation stops, often at its first step in the second functional, once it is predicted to gain under 4 meV more in the first or 8 meV in the second, and that gain is counted. One that runs out of steps may have up to 50 meV left. The size correction (after Kumagai and Oba) uses a static permittivity of 13.3 to 14.2 by axis.", "A limit is the Fermi level at which the first of these native defects costs nothing, and says nothing of whether a dopant dissolves or is shallow.", "The remaining notes are on the crystal's structure and ground state.", "The gap in r²SCAN+rVV10 is typically 20 to 30% too narrow, by our tests.", "With spin–orbit coupling a gap in r²SCAN+rVV10 is usually too narrow, so it needn't be nearer the real one than the gap without."], "caution": "The crystal's structure or ground state is in some doubt; see the notes after the results.", "structure": {"cell": {"a": 8.605, "c": 11.338}, "sites": [["Ba", "4e", 0, 0, 0.2867], ["Ba", "4g", 0.155, 0.655, 0], ["In", "4f", 0, 0.5, 0.345], ["Te", "4h", 0.1815, 0.6815, 0.5], ["Se", "2a", 0, 0, 0], ["Se", "8k", 0.3408, 0.8408, 0.1977]], "relaxed_in": "r²SCAN+rVV10", "starting_structure": "a calculated one from the Materials Project"}, "values": {"host_band_gap_eV": 2.67, "p_type_limit_above_valence_band_eV": 0.27, "n_type_limit_below_conduction_band_eV": 0.58, "growth_for_these_limits": "the best for each doping"}, "ground_state": {"method": "r²SCAN+rVV10", "program": "our DFT code", "energy_above_hull_meV_per_atom": 0, "magnetic_order": "none"}, "notes_on_the_results": {"notes": ["Aligned by the mean electrostatic potential, HSE06's valence-band top lies 0.30 eV below r²SCAN+rVV10's, and its conduction-band bottom 0.19 eV above r²SCAN+rVV10's, whose gap is 2.17 eV with the supercell's settings. These values leave out spin–orbit coupling, which narrows the ground state's gap by 0.14 eV. The chemical potentials are bounded by the crystal's competing phases, calculated in our DFT code with r²SCAN+rVV10 at 0 K. Any lower form of its own formula is ignored.", "p-type limit: 0.27 eV, counted from the valence-band top into the gap. With the Fermi level there, the Se vacancy (2+) costs nothing. This is in the growth that favours p-type doping most, with chemical potentials, counted from the elements at 0 K, of −4.39 eV for Ba, −1.44 eV for In, 0.00 eV for Te and −0.40 eV for Se, in equilibrium with elemental Te, solid BaSe from the Materials Project and solid Ba₂In₂Se₅ from the Materials Project.", "In that growth, with the Fermi level at the valence-band top, the formation energies, in the order in which the donors would pin it, are −0.55 eV for the Se vacancy (2+), −0.05 eV for Te on Ba (2+), 0.30 eV for Te on In (3+), 0.35 eV for Te on In (2+, spin 1/2), 0.57 eV for Se on In (3+), 0.41 eV for In on Ba (+), 1.32 eV for In on Se (3+), 0.46 eV for Te on In (+), 0.97 eV for Se on In (2+, spin 1/2), 1.04 eV for the Te vacancy (2+), 2.12 eV for Ba on Se (4+), 1.85 eV for In on Te (3+), 1.96 eV for interstitial In (3+), 0.66 eV for Te on Ba (+, spin 1/2), 2.72 eV for Ba on Te (4+), 1.87 eV for Se on Ba (2+), 2.94 eV for Ba on Te (3+, spin 1/2), 1.00 eV for Se on In (+), 2.03 eV for interstitial In (2+, spin 1/2), 2.34 eV for In on Te (2+, spin 1/2), 3.53 eV for Ba on Se (3+, spin 1/2), 1.27 eV for Se on Ba (+, spin 1/2), 2.57 eV for In on Se (2+, spin 1/2), 2.89 eV for Ba on Te (2+), 2.95 eV for interstitial Ba (2+), 3.92 eV for Ba on Se (2+), 2.45 eV for interstitial In (+), 2.83 eV for the Te vacancy (+, spin 1/2), 3.44 eV for In on Te (+), 3.59 eV for In on Se (+), 4.21 eV for Ba on Te (+, spin 1/2) and 4.69 eV for interstitial Ba (+, spin 1/2). Where a defect costs more at a greater charge, by these energies it never takes that charge with the Fermi level in the gap. Around the Se vacancy (2+), its 6 nearest Ba (at first 3.25 Å away) move by 0.1 to 0.4 Å outwards, and its 8 nearest Se (at first 3.94 Å away) move about 0.2 Å inwards.", "n-type limit: 0.58 eV, counted from the conduction-band bottom into the gap. With the Fermi level there, the Ba vacancy (2−) and In on Ba (−) cost nothing. This is in the growth that favours n-type doping most, with chemical potentials, counted from the elements at 0 K, of −3.50 eV for Ba, −0.27 eV for In, −0.72 eV for Te and −1.29 eV for Se, in equilibrium with solid BaSe from the Materials Project and solid BaTe from the Materials Project.", "In that growth, with the Fermi level at the conduction-band bottom, the formation energies, in the order in which the acceptors would pin it, are −1.16 eV for the Ba vacancy (2−), −0.58 eV for In on Ba (−), −1.36 eV for the In vacancy (3−), −0.08 eV for the In vacancy (2−, spin 1/2), 0.07 eV for the Te vacancy (2−), 0.39 eV for Te on Ba (4−), 0.49 eV for Se on Ba (4−), 0.38 eV for In on Te (3−), 0.44 eV for In on Te (2−, spin 1/2), 0.76 eV for Te on Ba (3−, spin 1/2), 0.67 eV for Te on Ba (2−), 0.67 eV for the Se vacancy (2−), 1.03 eV for Se on Ba (3−, spin 1/2), 0.81 eV for Se on Ba (2−), 1.18 eV for interstitial Se (2−), 1.81 eV for interstitial Te (3−, spin 1/2), 2.43 eV for Ba on Te (4−), 0.69 eV for the Te vacancy (−, spin 1/2), 2.11 eV for In on Se (3−), 0.71 eV for the Ba vacancy (−, spin 1/2), 1.88 eV for interstitial Te (2−), 1.12 eV for In on Te (−), 1.16 eV for Ba on In (−), 2.69 eV for In on Se (2−, spin 1/2), 1.52 eV for interstitial Se (−, spin 1/2), 1.54 eV for Te on Ba (−, spin 1/2), 3.08 eV for Ba on Te (2−), 2.05 eV for Se on Ba (−, spin 1/2), 2.11 eV for interstitial Te (−, spin 1/2) and 2.34 eV for In on Se (−). Where a defect costs more at a greater charge, by these energies it never takes that charge with the Fermi level in the gap. Around the Ba vacancy (2−), its 8 nearest Se (at first 3.18 to 3.51 Å away) move by up to 0.2 Å outwards and 0.1 Å inwards, and its nearest Ba (at first 3.77 Å away) moves about 0.35 Å inwards.", "HSE06 often falls short in a gap this wide. DD-RSH-CAM, a hybrid whose exact exchange follows the crystal's screening in r²SCAN, puts the band edges 3.1 eV apart, by our DFT code and without spin–orbit coupling. With its edges in place of HSE06's, the same defects would give a p-type limit of 0.43 eV and an n-type limit of 0.83 eV. In our tests on four oxides and nitrides, published n-type limits lay within about 0.2 eV of DD-RSH-CAM's, and three p-type ones between the two hybrids'.", "Se on Ba (4+), Se on Ba (3+), Te on Ba (4+), Te on Ba (3+), In on Se (5+), In on Se (4+), In on Te (5+) and In on Te (4+) are left out, since each doesn't hold that charge here, and takes electrons from the valence band or from distant atoms. The Se vacancy (−), Ba on Se (2−), Ba on Te (−) and Ba on Te (3−) are left out, since each doesn't hold that charge here, and gives electrons to the conduction band or to distant atoms. Whether a defect holds a charge was tested only in PBEsol or r²SCAN, so a state that is left out might be held with the Fermi level between r²SCAN's band edge and HSE06's. The p-type limit lies beyond r²SCAN's own band edge, so such a state could pin the Fermi level sooner. A hole or an electron in a wide orbital that is made of a band's own states is taken to move with that band's edge from r²SCAN to HSE06. The formation energies above include that change, which is 0.61 eV for Se on Ba (2+).", "The remaining notes are on the crystal's structure and ground state.", "The ground state's band edges weren't searched for again with spin–orbit coupling, so its gap with that may be too wide."]}, "run_times": {"this_property": ["Our DFT code, r²SCAN single point, 2 runs (26 atoms): 15 s (18 k-points) and 37 s (54 k-points) on 4 vCPUs (Intel Xeon 6975P-C).", "Our DFT code, r²SCAN single point with band energies, 3 runs (26 atoms, 18 k-points): from 27 s (bands at 4 k-points) to 97 s (bands at 16 k-points) on 4 vCPUs, summing to 2.8 min.", "Our DFT code, r²SCAN single point with band energies (26 atoms, 18 k-points, bands at 25 k-points): 4 s on one H100 GPU.", "Our DFT code, HSE06 single point with band energies (26 atoms, 18 k-points, bands at 3 k-points): 3.9 min on 32 vCPUs (AMD EPYC).", "Our DFT code, r²SCAN single point with band energies (26 atoms, 32 k-points, bands at 4 k-points): 33 s on 4 vCPUs (Intel Xeon 6975P-C).", "Our DFT code, r²SCAN DFPT Γ-point phonons, permittivity and Born charges with their ground state (26 atoms, 36 k-points, further k-points of its own for the field's response): 2.1 min on 16 vCPUs (AMD EPYC).", "pydefect, finite-size charge corrections, 218 runs: 1 to 4 s each on 4 vCPUs, summing to 7.8 min.", "Our DFT code, r²SCAN DFPT permittivity and Born charges with their ground state (26 atoms, 36 k-points, further k-points of its own for the field's response): 73 s on 16 vCPUs (Intel Xeon).", "Our DFT code, RPA@r²SCAN dielectric matrix at one q-point with its ground state (26 atoms, 1 k-point, 3,502 empty bands, 100 eV screening cutoff): 90 s on 16 vCPUs (AMD EPYC).", "Our DFT code, DD-RSH-CAM single point (26 atoms, 18 k-points): 1.8 min on 32 vCPUs (AMD EPYC).", "Our DFT code, DD-RSH-CAM's screened stand-in single point with band energies (26 atoms, 18 k-points, bands at 3 k-points): 5.2 min on 32 vCPUs (AMD EPYC).", "Its runs, timed or not, include those on the perfect crystal, and any on an element, but not those behind its hull of competing phases."]}}